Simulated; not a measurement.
{"formula": "La3Te4", "space_group": "I-43d", "property": "surface energy and work function", "of": {"face": "(1 1 0)", "terminations": ["La, with Te at 0.68 Å beneath it as cut", "Te, with La at 0.18 Å beneath it as cut"]}, "method": {"name": "r²SCAN+rVV10 on a slab", "program": "dft", "known_error": "In our r²SCAN tests, work functions were 0.2 eV too low on average and up to 0.7 (37 faces of 16 crystals), and five elements' mean surface energies within 21% of measurement; compounds' are untested."}, "notes": ["The surface stress is rough: in our test on one face of a metal, it went from 0.8 to 1.9 N/m with the mesh and the thickness.", "The cut breaks 18.2 La–Te (3.26 to 3.43 Å) bonds per nm², for the two new faces together.", "The slab's two sides differ, so its energy and stress are their means, and any pair of numbers is in the order of the terminations.", "The slab is bare and stoichiometric. A learned potential (PET-OMat) chose its cut and starting positions, from which r²SCAN+rVV10 relaxed it, with its middle held. A reconstruction may have been missed, and no other thickness was tried.", "The values leave out spin–orbit coupling."], "structure": {"cell": {"a": 9.657}, "sites": [["La", "12a", 0.375, 0, 0.25], ["Te", "16c", 0.0755, 0.0755, 0.0755]], "relaxed_in": "r²SCAN+rVV10", "starting_structure": "a measured one from the Crystallography Open Database", "slab": {"atoms": 28, "thickness_A": 13.7, "surface_cell": {"a": 8.36, "b": 8.36, "gamma": 109.5}}}, "values": {"mean_surface_energy_J_per_m2": 0.76, "work_function_eV": [2.45, 3.46], "mean_tensile_surface_stress_averaged_over_directions_N_per_m": 0.2, "outer_atoms_move_out_from_slab_middle_A": [{"La": -0.55}, {"Te": -0.01}]}, "ground_state": {"method": "r²SCAN+rVV10", "program": "dft", "energy_above_hull_meV_per_atom": 1, "magnetic_order": "none"}, "notes_on_the_results": {"notes": ["Another cut of this face gives 0.76 J/m², as the mean of its two sides.", "Another cut of this face gives 0.79 J/m²."]}, "run_times": {"this_property": ["The learned potential PET-OMat, first guess at the structure, which DFT may not use (14 atoms): 8 s on 4 vCPUs (AMD EPYC).", "The learned potential PET-OMat, screening and relaxations of candidate slabs, 3 runs (at most 112 atoms): from 69 s (1 face) to 4.6 min (9 faces) on 16 vCPUs (AMD EPYC), summing to 7.9 min.", "r²SCAN+rVV10 relaxation in a fixed cell, 8 runs (cell with vacuum): from 78 s (28 atoms, 25 k-points, 5 steps) to 5.0 min (56 atoms, 15 k-points, 6 steps) on 16 vCPUs (AMD EPYC), summing to 20 min.", "r²SCAN+rVV10 single point, 12 runs: from 57 s (14 atoms, 504 k-points) to 4.4 min (28 atoms, 280 k-points) on 16 vCPUs (AMD EPYC), summing to 27 min.", "Together these used 15 vCPU-hours.", "These runs were for 8 cuts of its faces together."]}}